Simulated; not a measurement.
{"property": "capture of carriers at a defect's level", "host": "α-quartz SiO₂", "formula": "SiO2", "space_group": "P3_221", "defect": "Sb on a site of Si", "symbol": "Sb_Si", "level": "(0/-1)", "series": ["Capture at the levels of Sb_Si in α-quartz SiO₂", "Capture at the (0/-1) level of Sb_Si in α-quartz SiO₂, alone and with a neighbouring defect", "Capture at the (0/-1) level of defects on a site of Si in α-quartz SiO₂", "Capture at the (0/-1) level of Sb on a cation's site, in several hosts"], "method": "Every value is calculated by DFT, and not measured, in our plane-wave PAW DFT code. Each is under its method's name: the screened hybrid HSE06; DD-r²SCAN, which is r²SCAN with a share of 1/ε∞ = 0.417 of unscreened exact exchange; the middle-range hybrid HISS; or plain r²SCAN, whose gap is too narrow. The cell has 144 sites, on r²SCAN's lattice, with one mean-value k-point and smooth cutoffs centred on 510 eV (HSE06 and HISS) and 540 eV (DD-r²SCAN and r²SCAN). Each charge's start came from a search of many sites, shapes and spins in r²SCAN and HSE06. HSE06 relaxed those starts. To find two states that a downhill path joins, one charge's structure is then given the other charge and relaxed. Each method relaxed both states at those spins, and followed each along the line through the minima, with closed shells kept unpolarised. Lower electronic states were searched for at both minima's structures, and not at the other points. The points take a looser SCF tolerance than the default, which moved a test's energy by under 0.2 meV. Where the carrier leaves its orbital on the defect, the difference of the two curves is extended as a straight line. Levels have Kumagai and Oba's correction (Phys. Rev. B 89, 195205), and count from that method's own band edges. The ions beyond the cell are added, as a second vibration that a point charge displaces, to the relaxation energies, Huang–Rhys factors, light, barriers and cross-sections. Cross-sections follow Alkauskas, Yan and Van de Walle (Phys. Rev. B 90, 075202), on each method's anharmonic curves. All take HSE06's electron–phonon coupling with the bands within 26 meV of the edge, uncorrected for the cell's charge, and a point charge's Sommerfeld factor at HSE06's harmonic mean mass. That analysis is by our own code. There is no spin–orbit coupling, dispersion term, vibrational entropy or narrowing of the gap by vibrations.", "lab_check": {"result": "This kind missed most of the marks that were set before it was compared with measurements. Only its levels passed. The figures are HSE06's, mostly for Si, Ge and GaN, and no gate oxide or silicon nitride was checked.", "levels": "Passed in HSE06 and DD-r²SCAN, and missed in the other two. 55 of 57 were found, and missed by 0.13 eV on average (10% of the gap), and by up to 0.67. DD-r²SCAN's missed by 0.13, HISS's by 0.18 and r²SCAN's by 0.28. Differences within a host missed by 0.14 eV, which is 90% of their mean size, though those over 0.2 eV had the right sign in 93% of pairs. The only three in oxides (Ga₂O₃ and ZnO) were all about 0.4 eV too shallow (34 to 71% of their depth). HSE06's gaps of GaN and AlN are 8% too narrow, and the other hybrids' 5 to 16% too wide. Oxides' gaps may be further off.", "relaxation_energies": "Missed. 20 were too large by 0.17 eV on average (53% of the measured mean), as an offset and not a factor, and the other hybrids' were larger still. In GaN about 0.07 eV of that comes from how the measured ones are defined. Changes within a host were good to 28%, and those over 0.1 eV had the right sign in 96% of pairs. Ten phonon energies were 37% too low, largely as they leave out the ions beyond the cell.", "light": "Missed. All 16 energies were too low, by 0.45 eV on average (17%; DD-r²SCAN's missed by 12% and HISS's by 11%) and by up to 1.3 in ZnO, though changes over 0.2 eV within a host all had the right sign. Ten widths in GaN were within 11% on average, but their order was unreliable.", "cross_sections": "Missed badly. 30 of 44 got a value. The 16 that release under three times their relaxation energy were off by a median factor of 10, and by up to 10⁵. The other 14 were off by a median factor of about 6,000, and by up to 10¹⁰ or more, nearly all too low, as were all 7 at attractive centres.", "barriers": "Missed. The cross-sections' own had a value for only 11, which missed by 0.02 eV on average, or as much as their size. Of the 16 classical barriers on the curves, 8 were under 0.1 eV, and the rest were 0.12 to 2.3 eV. So a high barrier or a small cross-section here doesn't show that the real capture is slow."}, "known_error": "A random sample, of 69 levels of 25 defects, was repeated in HSE06 in a cell about twice as large, at one k-point. In gaps over 2 eV the levels moved by 0.3% of the gap on average, the relaxation energies by 1.5% of their mean and the barriers by 5% of theirs. In narrower gaps those were 1.3%, 7% and 27%, the last mostly in a few cases. Cross-sections typically moved under twofold, but at worst by over 10⁵ (in Ge). By the later, fuller set of those repeats, about one in nine distances between the minima, and one in seven Huang–Rhys factors, moved by 10% or more. Searching 26 crossings in all coordinates changed their barriers by about 20% of their mean, and lowered 5 by over 0.1 eV. In a small cell, VASP's HSE06 repeated 172 sums of the two relaxation energies to 0.3% of their mean in the wider gaps, and to 0.5% in the narrower. In one more it ended in another electronic state, and was 55% higher. A barrier that rests on an extended curve is rough. Searching 47 defects again, with three times the random moves, found a state that was over 0.1 eV lower at 5 of their 154 stable charges (3%), all in oxides.", "definitions": "Q is the mass-weighted distance along the straight line from the higher charge's minimum (x = 0) to the lower's (x = 1). A charge's relaxation energy is its energy at the other's structure above its own minimum. Its phonon energy is from the cell's curvature along Q about that minimum, and its Huang–Rhys factor counts the phonons in its relaxation. A barrier on the curves is the least classical energy at which the two states meet, with the carrier at its band's edge. Tunnelling or a crossing off the line can make a real activation energy far lower, and a repulsive centre's field adds to it. Marcus's is (released − λ)²/4λ, for the mean relaxation energy λ, where the two are within twofold. A capture is inverted if it releases more than the final charge's relaxation energy. Light's energies are vertical ones, between the level and that band's edge. They're given where they lie in the gap and both charges keep the carrier on the defect, and don't show that it glows. A width is at half height, for a Gaussian. It takes one vibration along the line for all those in the cell, and so is narrower than they would give wherever soft and stiff ones both take part. A cross-section is for direct capture by many phonons alone, into one final structure, and is the coefficient over √(3kT/m), with the density-of-states mass. It leaves out capture through excited or hydrogen-like states, other vibrations, Auger capture and light, so a real one can be far larger. The carrier is taken to be in its band, though many oxides trap holes by themselves. A host's atom between the sites, with an empty site beside it, has sometimes just swung aside by about 1 Å, with its bonds whole. A small v is a vacancy.", "notes_with_values_in_HSE06_unless_they_name_another_method": ["Some of these results are doubtful; see the notes after them."], "band_gap_eV": {"HSE06": 7.82, "DD-r²SCAN": 10.58, "HISS": 8.97, "r²SCAN": 6.61}, "level_above_valence_band_eV": {"HSE06": 4.12, "DD-r²SCAN": 5.89, "HISS": 4.83, "r²SCAN": 3.28}, "distance_between_the_minima_u½Å": {"HSE06": 4.09, "DD-r²SCAN": 4.06, "HISS": 4.07, "r²SCAN": 4.01}, "longest_move_of_an_atom_Å": {"HSE06": 0.28, "DD-r²SCAN": 0.26, "HISS": 0.27, "r²SCAN": 0.26}, "part_of_each_relaxation_energy_from_ions_beyond_the_cell_eV": 0.33, "states": [{"charge": 0, "net_spin_μB": 1, "structure_in_HSE06": "One Sb lies 0.33 Å from a 4-fold site of Si, with 4 O at 1.90 to 1.96 Å.", "relaxation_energy_eV": {"HSE06": 1.38, "DD-r²SCAN": 1.49, "HISS": 1.49, "r²SCAN": 1.3}, "phonon_energy_meV": {"HSE06": 21, "DD-r²SCAN": 23, "HISS": 22, "r²SCAN": 21}, "Huang_Rhys_factor": {"HSE06": 53.0, "DD-r²SCAN": 54.0, "HISS": 54.0, "r²SCAN": 49.0}}, {"charge": -1, "net_spin_μB": 0, "structure_in_HSE06": "One Sb lies 0.60 Å from a 4-fold site of Si, with 4 O at 1.97 to 2.08 Å.", "relaxation_energy_eV": {"HSE06": 1.57, "DD-r²SCAN": 1.7, "HISS": 1.7, "r²SCAN": 1.48}, "phonon_energy_meV": {"HSE06": 27, "DD-r²SCAN": 28, "HISS": 28, "r²SCAN": 27}, "Huang_Rhys_factor": {"HSE06": 48.0, "DD-r²SCAN": 51.0, "HISS": 51.0, "r²SCAN": 46.0}}], "electron_capture": {"reaction": "Sb_Si(0) + e⁻ → Sb_Si(-1)", "centre": "neutral", "energy_released_eV": {"HSE06": 3.7, "DD-r²SCAN": 4.69, "HISS": 4.14, "r²SCAN": 3.33}, "Marcus's_barrier_eV": {"HSE06": 0.84, "DD-r²SCAN": 1.5, "HISS": 1.02, "r²SCAN": 0.67}, "emitted_light_eV": {"HSE06": 2.13, "DD-r²SCAN": 2.99, "HISS": 2.44, "r²SCAN": 1.84}, "its_width_at_0_K_eV": {"HSE06": 0.61, "DD-r²SCAN": 0.64, "HISS": 0.64, "r²SCAN": 0.6}, "absorbed_light_that_frees_the_carrier_eV": {"HSE06": 5.08, "DD-r²SCAN": 6.18, "HISS": 5.63, "r²SCAN": 4.62}, "direct_multiphonon_cross_section_at_300_K_cm²": {"HSE06": 5.2e-21, "DD-r²SCAN": "under 1e-24", "HISS": 2.3e-22, "r²SCAN": 1.2e-19}, "in_HSE06": {"coupling_eV_per_u½Å": 0.038, "coupling_taken_at": "Sb_Si(-1)", "Sommerfeld_factor_at_300_K": 1.0, "coefficient_at_300_K_cm³_per_s": 8.7e-14, "cross_section_cm²": {"150 K": 6e-22, "450 K": 3.8e-20}, "its_activation_energy_near_300_K_eV": 0.11}}, "hole_capture": {"reaction": "Sb_Si(-1) + h⁺ → Sb_Si(0)", "centre": "attractive", "energy_released_eV": {"HSE06": 4.12, "DD-r²SCAN": 5.89, "HISS": 4.83, "r²SCAN": 3.28}, "barrier_on_the_curves_eV": {"DD-r²SCAN": "over 2.5", "HISS": "over 2.5"}, "Marcus's_barrier_eV": {"HSE06": 1.18, "DD-r²SCAN": "over 2.5", "HISS": 1.64, "r²SCAN": 0.64}, "emitted_light_eV": {"HSE06": 2.74, "DD-r²SCAN": 4.4, "HISS": 3.34, "r²SCAN": 1.98}, "its_width_at_0_K_eV": {"HSE06": 0.59, "DD-r²SCAN": 0.61, "HISS": 0.61, "r²SCAN": 0.58}, "absorbed_light_that_frees_the_carrier_eV": {"HSE06": 5.69, "DD-r²SCAN": 7.59, "HISS": 6.54, "r²SCAN": 4.76}, "doubts_on_the_cross_section": "An attractive centre often captures much faster through its hydrogen-like states.", "direct_multiphonon_cross_section_at_300_K_cm²": {"HSE06": 2e-24, "DD-r²SCAN": "under 1e-24", "HISS": "under 1e-24", "r²SCAN": 8.2e-20}, "in_HSE06": {"coupling_eV_per_u½Å": 0.014, "coupling_taken_at": "Sb_Si(0)", "Sommerfeld_factor_at_300_K": 63.0, "coefficient_at_300_K_cm³_per_s": 1.1e-17, "cross_section_cm²": {"150 K": "under 1e-24", "450 K": 1.4e-23}, "its_activation_energy_near_300_K_eV": 0.09}}, "agreement_between_methods": {"the_level_lies": {"in the gap's upper half": "HSE06, DD-r²SCAN and HISS", "in the gap's lower half": "r²SCAN"}, "the_lower_barrier_on_the_curves_is": {"the electron's": "HSE06, DD-r²SCAN, HISS and r²SCAN"}, "the_electron's_capture_is": {"inverted": "HSE06, DD-r²SCAN, HISS and r²SCAN"}, "the_hole's_capture_is": {"inverted": "HSE06, DD-r²SCAN, HISS and r²SCAN"}, "range_of_λ_among_the_hybrids_as_percent_of_its_mean": 8}, "atoms_in_HSE06": {"orbital_that_takes_the_carrier": "By Löwdin's projections at x = 0.5 and one k-point, which can make like atoms differ, it has 45% on Sb1 (mostly s), 20% on O3 (mostly p) and 20% on O4 (mostly p), and 0% on the half of the atoms that is furthest from the defect.", "bonds_and_near_distances_that_change_most_Å_from_0_to_-1": ["O4–Sb1 1.962 → 2.078", "O3–Sb1 1.960 → 2.071", "O1–Sb1 1.903 → 1.967", "O2–Sb1 1.904 → 1.967", "Si2–O3 1.612 → 1.577", "Si1–O4 1.612 → 1.577"], "columns": "atom | place at x = 0, in Å from the defect's middle | move to x = 1, in Å | moments at x = 0 and 1, in μB | Bader charges likewise", "nearest_atoms": ["Sb1 | 0.00 0.00 0.00 | -0.13 -0.23 0.01 | 0.42 0.00 | 2.53 2.08", "O1 | -0.47 1.75 -0.60 | -0.06 -0.14 0.02 | 0.04 0.00 | -1.48 -1.52", "O2 | 1.73 0.52 0.61 | -0.09 -0.12 -0.01 | 0.04 0.00 | -1.48 -1.51", "O3 | 0.48 -0.68 -1.77 | 0.19 0.13 -0.10 | 0.20 0.00 | -1.44 -1.55", "O4 | -0.85 0.02 1.77 | 0.01 0.25 0.13 | 0.20 0.00 | -1.44 -1.56", "Si1 | -2.44 0.15 2.00 | 0.03 0.10 0.05 | 0.01 0.00 | 3.33 3.32", "Si2 | 1.33 -2.03 -2.03 | 0.05 0.09 -0.05 | 0.01 0.00 | 3.33 3.32"]}, "curves_in_HSE06": {"columns": "x | Q in u½Å | the cell's energy in eV above its own minimum, of Sb_Si(0) | of Sb_Si(-1). Brackets mark a point that the curve leaves out, as one charge's electrons are changing their state there or before it, and a dash one that wasn't obtained.", "points": ["-1.96 | -8.01 | 2.678 | (5.791)", "-1.44 | -5.87 | 1.411 | 4.436", "-0.88 | -3.58 | 0.560 | 3.211", "-0.38 | -1.56 | 0.118 | 2.095", "0.00 | 0.00 | 0.000 | 1.239", "0.25 | 1.02 | 0.058 | 0.743", "0.50 | 2.04 | 0.245 | 0.348", "0.75 | 3.06 | 0.573 | 0.090", "1.00 | 4.09 | 1.049 | 0.000", "1.31 | 5.36 | 1.847 | 0.148", "1.63 | 6.66 | 2.860 | 0.597", "1.97 | 8.05 | 4.116 | 1.385", "2.35 | 9.58 | (5.627) | 2.571"]}, "host_crystal": {"primitive_cell_Å": ["4.9192 0.0000 0.0000", "-2.4596 4.2602 0.0000", "0.0000 0.0000 5.4160"], "supercell_matrix": [[-2, 1, 0], [-2, -3, 0], [2, 1, 2]], "nearest_image_Å": 13, "means_over_directions_in_r²SCAN": {"optical_permittivity": 2.4, "static_permittivity": 4.5, "mean_longitudinal_optical_phonon_meV": 124}, "masses_of_one_band_and_valley_in_HSE06": {"electron": {"density_of_states": 0.49, "harmonic_mean": 0.49}, "hole": {"density_of_states": 4.2, "harmonic_mean": 3.0}}}, "notes_on_the_results": {"notes_with_values_in_HSE06_unless_they_name_another_method": ["This Sb_Si(0) lies 0.05 eV above the lowest that was found at that charge. The level between the two charges' lowest states is at 4.17 eV from the valence band's edge.", "A level that involves a strongly relaxed state can depend on the cell. "]}, "run_times": ["HSE06 relaxation and search for lower electronic states in our DFT code, 3 runs (144 atoms): 18 to 23 s each on one H200.", "HSE06 in our DFT code: both charges' relaxations, the points of both curves, and the searches for lower electronic states (144 atoms): 103 s on one H200.", "HSE06 relaxation of the perfect supercell, and band edges in the primitive cell, in our DFT code (144 atoms): 15 s on one H200.", "HSE06 electron–phonon couplings with the band edges in our DFT code (144 atoms): 92 s on one H200.", "DD-r²SCAN in our DFT code: both charges' relaxations, the points of both curves, and the searches for lower electronic states (144 atoms): 194 s on one H200.", "DD-r²SCAN relaxation of the perfect supercell, and band edges in the primitive cell, in our DFT code (144 atoms): 14 s on one H200.", "HISS in our DFT code: both charges' relaxations, the points of both curves, and the searches for lower electronic states (144 atoms): 145 s on one H200.", "HISS relaxation of the perfect supercell, and band edges in the primitive cell, in our DFT code (144 atoms): 24 s on one H200.", "r²SCAN in our DFT code: both charges' relaxations, the points of both curves, and the searches for lower electronic states (144 atoms): 398 s on 32 vCPUs (Intel Xeon).", "r²SCAN relaxation of the perfect supercell, and band edges in the primitive cell, in our DFT code (144 atoms): 10 s on 32 vCPUs (AMD EPYC)."]}